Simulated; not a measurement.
{"formula": "Yb3AuIn3Ge2", "space_group": "P-62m", "property": "relaxed structure and formation energy", "method": {"name": "r²SCAN", "program": "dft", "known_error": "On alloys and other crystals with few anions or none in our tests, it missed measured formation enthalpies by 0.05 eV per atom and volumes by 1.5% on average."}, "notes": ["A learned potential took the relaxation's first steps, and DFT finished it. No distortion of lower symmetry was looked for, except any that an order of spins or orbitals brings, so the crystal may be unstable against one.", "The values with spin–orbit coupling rest on a further run, with no atom moved. All the others leave it out.", "The hull is built from a list of measured and predicted phases of these elements, in the same method. Most of those were relaxed by a learned potential and then loosely by DFT, which in a few left the potential's cell as it was.", "In our tests the cohesive energies of 22 transition metals missed by 0.4 eV per atom on average, and a compound carries its elements' errors in proportion.", "The states at the Fermi level are averaged over about 0.1 eV.", "The formation energy is relative to fcc Yb, fcc Au, tetragonal In and diamond Ge.", "Our list of phases has no other structure of this formula, so none was compared.", "r²SCAN binds trivalent Yb too weakly, by about 0.6 eV for each Yb atom beyond its usual error, and divalent YbCl₂ by 0.4, in our tests against measurement. It also puts Yb's filled 4f levels too high, which narrows the gap of a compound of divalent Yb or closes it."], "caution": "Some of these results are doubtful; see the notes after them.", "values": {"formation_energy_eV_per_atom": -0.714, "energy_above_hull_meV_per_atom": 0, "cohesive_energy_eV_per_atom": 3.43, "band_gap_eV": 0.0, "states_at_fermi_level_per_eV_per_atom": 0.39, "unenhanced_sommerfeld_coefficient_mJ_per_K2_per_mol_of_atoms": 0.91, "density_g_per_cm3": 9.75, "volume_Å3_per_atom": 22.81, "magnetic_order": "none", "formation_energy_with_spin_orbit_eV_per_atom": -0.721, "band_gap_with_spin_orbit_eV": 0.0, "states_at_fermi_level_with_spin_orbit_per_eV_per_atom": 0.94, "dimensions_of_bonding": 3, "is_polar": false, "nearest_neighbours_Å": {"In–Ge": 2.81, "Au–In": 2.86, "Yb–Au": 3.07}, "neighbours": {"Yb": "1 Au at 3.07 Å, 4 Ge at 3.11 Å, 6 In (2 at 3.29 and 4 at 3.46 Å) and 4 Yb at 3.82 Å", "Au": "6 In at 2.86 Å and 3 Yb at 3.07 Å", "In": "2 Ge at 2.81 Å, 2 Au at 2.86 Å, 2 In at 3.18 Å and 6 Yb (2 at 3.29 and 4 at 3.46 Å)", "Ge": "3 In at 2.81 Å and 6 Yb at 3.11 Å"}, "lowest_mixture_of_other_formulas": [{"formula": "Yb2InGe2", "space_group": "P4/mbm", "share_of_atoms": 0.37, "formation_energy_eV_per_atom": -0.721, "structure_is_from": "the Materials Project"}, {"formula": "YbIn3", "space_group": "Pm-3m", "share_of_atoms": 0.296, "formation_energy_eV_per_atom": -0.484, "structure_is_from": "the Materials Project"}, {"formula": "YbAuGe", "space_group": "Pnma", "share_of_atoms": 0.222, "formation_energy_eV_per_atom": -0.832, "structure_is_from": "the Materials Project"}, {"formula": "YbAuIn", "space_group": "P-62m", "share_of_atoms": 0.111, "formation_energy_eV_per_atom": -0.799, "structure_is_from": "the Materials Project"}], "energy_above_that_mixture_meV_per_atom": -30}, "measured": ["Measured at an unlisted temperature: a = 7.315 Å and c = 4.421 Å (Chondroudi et al., Inorganic Chemistry, 2011; COD 4324383). The relaxed volume is 0.2% larger. In the measured cell, the relaxed fractional coordinates put every atom within 0.02 Å of its measured place.", "Measured: band gap 0 eV (metallic, no gap).", "Measured: volume 22.77 Å³/atom (293 K, diffraction)."], "structure": {"cell": {"a": 7.343, "c": 4.396}, "sites": [["Yb", "3f", 0.4174, 0, 0], ["Au", "1a", 0, 0, 0], ["In", "3g", 0.7503, 0, 0.5], ["Ge", "2d", "1/3", "2/3", 0.5]], "relaxed_in": "r²SCAN", "before_relaxation": {"source": "a measured one from the Crystallography Open Database", "space_group": "P-62m", "cell": {"a": 7.315, "c": 4.421}, "sites": [["Yb", "3f", 0.4197, 0, 0], ["Au", "1a", 0, 0, 0], ["In", "3g", 0.7512, 0, 0.5], ["Ge", "2d", "1/3", "2/3", 0.5]]}}, "notes_on_the_results": {"notes": ["The relaxed crystal is itself among the listed phases, and the Materials Project or the COD lists a sample in its space group.", "No lower state came from starting with parallel spins. The first, coarse run had moments, which died in the relaxation.", "Spin–orbit coupling's change in the states at the Fermi level is so large that it may come from a sharp peak in the density of states, and is then unreliable."]}, "run_times": {"relaxation_and_ground_state": ["r²SCAN single point, 5 runs (9 atoms): from 21 s (200 k-points, light settings) to 2.1 min (200 k-points, spin-polarised, light settings) on 4 vCPUs (AMD EPYC), summing to 4.9 min.", "r²SCAN relaxation, 2 runs (9 atoms, 200 k-points, spin-polarised, 6 steps): 2.2 to 2.3 min each on 16 vCPUs (AMD EPYC).", "r²SCAN single point with band energies (9 atoms, 243 k-points, bands at 116 k-points): 23 s on 16 vCPUs (AMD EPYC).", "r²SCAN single point with density of states (9 atoms, 112 k-points, 896-point k-mesh for the density of states): 49 s on 4 vCPUs (AMD EPYC).", "r²SCAN+SOC single point with density of states (9 atoms, 112 k-points, 896-point k-mesh for the density of states): 1.7 min on 16 vCPUs (AMD EPYC).", "Together these used 2.1 vCPU-hours."]}}